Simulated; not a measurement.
{"property": "capture of carriers at a defect's level", "host": "Hf₀.₅Zr₀.₅O₂ in hafnia's polar orthorhombic form, with Hf and Zr in alternate (001) planes", "formula": "HfZrO4", "space_group": "Pc", "defect": "La on a site of Zr next to Mg on a site of Hf", "symbol": "La_Zr–Mg_Hf", "level": "(+2/+1)", "series": ["Capture at the levels of La_Zr–Mg_Hf in Hf₀.₅Zr₀.₅O₂ in hafnia's polar orthorhombic form, with Hf and Zr in alternate (001) planes", "Capture at the (+2/+1) level of La_Zr in Hf₀.₅Zr₀.₅O₂ in hafnia's polar orthorhombic form, with Hf and Zr in alternate (001) planes, alone and with a neighbouring defect", "Capture at the (+2/+1) level of Mg_Hf in Hf₀.₅Zr₀.₅O₂ in hafnia's polar orthorhombic form, with Hf and Zr in alternate (001) planes, alone and with a neighbouring defect"], "method": "Every value is calculated by DFT, and not measured, in our plane-wave PAW DFT code. Each is under its method's name: the screened hybrid HSE06; DD-r²SCAN, which is r²SCAN with a share of 1/ε∞ = 0.205 of unscreened exact exchange; the middle-range hybrid HISS; or plain r²SCAN, whose gap is too narrow. The cell has 144 sites, on r²SCAN's lattice, with one mean-value k-point and smooth cutoffs centred on 510 eV (HSE06 and HISS) and 540 eV (DD-r²SCAN and r²SCAN). Each charge's start came from a search of many sites, shapes and spins in r²SCAN and HSE06, on an earlier build. HSE06 relaxed those starts. To find two states that a downhill path joins, one charge's structure is then given the other charge and relaxed. Each method relaxed both states at those spins, and followed each along the line through the minima, with closed shells kept unpolarised. Lower electronic states were searched for at both minima's structures, and not at the other points. The points take a looser SCF tolerance than the default, which moved a test's energy by under 0.2 meV. Where the carrier leaves its orbital on the defect, the difference of the two curves is extended as a straight line. Levels have Kumagai and Oba's correction (Phys. Rev. B 89, 195205), and count from that method's own band edges. The ions beyond the cell are added, as a second vibration that a point charge displaces, to the relaxation energies, Huang–Rhys factors, light, barriers and cross-sections. Cross-sections follow Alkauskas, Yan and Van de Walle (Phys. Rev. B 90, 075202), on each method's anharmonic curves. All take HSE06's electron–phonon coupling with the bands within 26 meV of the edge, uncorrected for the cell's charge, and a point charge's Sommerfeld factor at HSE06's harmonic mean mass. That analysis is by our own code. There is no spin–orbit coupling, dispersion term, vibrational entropy or narrowing of the gap by vibrations.", "lab_check": {"result": "This kind missed most of the marks that were set before it was compared with measurements. Only its levels passed. The figures are HSE06's, mostly for Si, Ge and GaN, and no gate oxide or silicon nitride was checked.", "levels": "Passed in HSE06 and DD-r²SCAN, and missed in the other two. 55 of 57 were found, and missed by 0.13 eV on average (10% of the gap), and by up to 0.67. DD-r²SCAN's missed by 0.13, HISS's by 0.18 and r²SCAN's by 0.28. Differences within a host missed by 0.14 eV, which is 90% of their mean size, though those over 0.2 eV had the right sign in 93% of pairs. The only three in oxides (Ga₂O₃ and ZnO) were all about 0.4 eV too shallow (34 to 71% of their depth). HSE06's gaps of GaN and AlN are 8% too narrow, and the other hybrids' 5 to 16% too wide. Oxides' gaps may be further off.", "relaxation_energies": "Missed. 20 were too large by 0.17 eV on average (53% of the measured mean), as an offset and not a factor, and the other hybrids' were larger still. In GaN about 0.07 eV of that comes from how the measured ones are defined. Changes within a host were good to 28%, and those over 0.1 eV had the right sign in 96% of pairs. Ten phonon energies were 37% too low, largely as they leave out the ions beyond the cell.", "light": "Missed. All 16 energies were too low, by 0.45 eV on average (17%; DD-r²SCAN's missed by 12% and HISS's by 11%) and by up to 1.3 in ZnO, though changes over 0.2 eV within a host all had the right sign. Ten widths in GaN were within 11% on average, but their order was unreliable.", "cross_sections": "Missed badly. 30 of 44 got a value. The 16 that release under three times their relaxation energy were off by a median factor of 10, and by up to 10⁵. The other 14 were off by a median factor of about 6,000, and by up to 10¹⁰ or more, nearly all too low, as were all 7 at attractive centres.", "barriers": "Missed. The cross-sections' own had a value for only 11, which missed by 0.02 eV on average, or as much as their size. Of the 16 classical barriers on the curves, 8 were under 0.1 eV, and the rest were 0.12 to 2.3 eV. So a high barrier or a small cross-section here doesn't show that the real capture is slow."}, "known_error": "A random sample, of 69 levels of 25 defects, was repeated in HSE06 in a cell about twice as large, at one k-point. In gaps over 2 eV the levels moved by 0.3% of the gap on average, the relaxation energies by 1.5% of their mean and the barriers by 5% of theirs. In narrower gaps those were 1.3%, 7% and 27%, the last mostly in a few cases. Cross-sections typically moved under twofold, but at worst by over 10⁵ (in Ge). By the later, fuller set of those repeats, about one in nine distances between the minima, and one in seven Huang–Rhys factors, moved by 10% or more. Searching 26 crossings in all coordinates changed their barriers by about 20% of their mean, and lowered 5 by over 0.1 eV. In a small cell, VASP's HSE06 repeated 172 sums of the two relaxation energies to 0.3% of their mean in the wider gaps, and to 0.5% in the narrower. In one more it ended in another electronic state, and was 55% higher. A barrier that rests on an extended curve is rough. Searching 61 defects again, with three times the random moves, found a lower state at 7 of their 183 stable charges (4%).", "definitions": "Q is the mass-weighted distance along the straight line from the higher charge's minimum (x = 0) to the lower's (x = 1). A charge's relaxation energy is its energy at the other's structure above its own minimum. Its phonon energy is from the cell's curvature along Q about that minimum, and its Huang–Rhys factor counts the phonons in its relaxation. A barrier on the curves is the least classical energy at which the two states meet, with the carrier at its band's edge. Tunnelling or a crossing off the line can make a real activation energy far lower, and a repulsive centre's field adds to it. Marcus's is (released − λ)²/4λ, for the mean relaxation energy λ, where the two are within twofold. A capture is inverted if it releases more than the final charge's relaxation energy. Light's energies are vertical ones, between the level and that band's edge. They're given where they lie in the gap and both charges keep the carrier on the defect, and don't show that it glows. A width is at half height, for a Gaussian. It takes one vibration along the line for all those in the cell, and so is narrower than they would give wherever soft and stiff ones both take part. A cross-section is for direct capture by many phonons alone, into one final structure, and is the coefficient over √(3kT/m), with the density-of-states mass. It leaves out capture through excited or hydrogen-like states, other vibrations, Auger capture and light, so a real one can be far larger. The carrier is taken to be in its band, though many oxides trap holes by themselves. A host's atom between the sites, with an empty site beside it, has sometimes just swung aside by about 1 Å, with its bonds whole. A small v is a vacancy.", "notes_with_values_in_HSE06_unless_they_name_another_method": ["In this host HSE06 traps a hole with no defect, about 0.35 eV from its band's edge. So a defect binds one only by as much as its level is deeper than that.", "Some of these results are doubtful; see the notes after them."], "band_gap_eV": {"HSE06": 5.62, "DD-r²SCAN": 6.33, "HISS": 6.49, "r²SCAN": 4.47}, "level_above_valence_band_eV": {"HSE06": 0.47, "DD-r²SCAN": 0.83, "HISS": 0.9, "r²SCAN": -0.13}, "distance_between_the_minima_u½Å": {"HSE06": 2.8, "DD-r²SCAN": 2.8, "HISS": 2.86, "r²SCAN": 2.35}, "longest_move_of_an_atom_Å": {"HSE06": 0.21, "DD-r²SCAN": 0.21, "HISS": 0.22, "r²SCAN": 0.16}, "part_of_each_relaxation_energy_from_ions_beyond_the_cell_eV": 0.29, "states": [{"charge": 2, "net_spin_μB": 1, "structure_in_HSE06": "One La lies on a 7-fold site of Zr, with 8 O at 2.28 to 2.83 Å. One Mg lies 0.59 Å from a 7-fold site of Hf, with 6 O at 1.93 to 2.18 Å. Those two atoms are 3.61 Å apart. Of the host's other atoms, these have drawn together: O–Hf from 3.44 to 2.60 Å and O–O from 2.72 to 1.31 Å. Of the host's other atoms, these have drawn apart: Hf–O from 2.14 to 3.17 Å."}, {"charge": 1, "net_spin_μB": 2, "structure_in_HSE06": "One La lies on a 7-fold site of Zr, with 8 O at 2.23 to 2.82 Å. One Mg lies 0.61 Å from a 7-fold site of Hf, with 6 O at 1.92 to 2.18 Å. Those two atoms are 3.60 Å apart. Of the host's other atoms, these have drawn together: O–Hf from 3.44 to 2.61 Å and O–O from 2.72 to 1.31 Å. Of the host's other atoms, these have drawn apart: Hf–O from 2.14 to 3.17 Å."}], "electron_capture": {"reaction": "La_Zr–Mg_Hf(+2) + e⁻ → La_Zr–Mg_Hf(+1)", "centre": "attractive", "energy_released_eV": {"HSE06": 5.15, "DD-r²SCAN": 5.5, "HISS": 5.6, "r²SCAN": 4.59}}, "hole_capture": {"reaction": "La_Zr–Mg_Hf(+1) + h⁺ → La_Zr–Mg_Hf(+2)", "centre": "repulsive", "energy_released_eV": {"HSE06": 0.47, "DD-r²SCAN": 0.83, "HISS": 0.9, "r²SCAN": -0.13}}, "agreement_between_methods": {"the_level_lies": {"in the gap's lower half": "HSE06, DD-r²SCAN and HISS", "outside the gap": "r²SCAN"}}, "atoms_in_HSE06": {"bonds_and_near_distances_that_change_most_Å_from_+2_to_+1": ["O8–O12 2.09 → 2.41", "Zr1–O13 2.990 → 3.221", "Hf2–O12 2.221 → 2.088", "O8–La1 2.352 → 2.235", "Hf1–O14 2.160 → 2.250", "Zr1–O15 2.049 → 2.128", "Hf1–O8 2.086 → 2.014"], "columns": "atom | place at x = 0, in Å from the defect's middle | move to x = 1, in Å | moments at x = 0 and 1, in μB | Bader charges likewise", "nearest_atoms": ["La1 | 1.25 -0.34 -1.26 | -0.01 0.03 0.01 | 0.04 0.01 | 2.21 2.20", "Mg1 | -1.25 0.34 1.26 | 0.00 0.01 -0.01 | 0.00 0.01 | 1.76 1.76", "O1 | -2.59 0.81 2.56 | 0.00 0.00 -0.01 | 0.01 0.00 | -1.43 -1.43", "O2 | -0.03 1.23 -0.01 | -0.03 0.06 0.02 | 0.02 0.00 | -1.43 -1.44", "O3 | 0.10 1.10 2.56 | 0.00 -0.01 0.00 | 0.01 0.01 | -1.42 -1.42", "O4 | -2.78 0.81 -0.05 | 0.00 0.01 -0.01 | 0.00 0.00 | -1.41 -1.42", "O5 | -1.24 -1.61 0.51 | 0.00 0.01 0.01 | -0.49 0.49 | -0.41 -0.41", "O6 | -0.03 -1.45 1.00 | 0.01 0.01 -0.01 | -0.40 0.40 | -0.49 -0.49", "O7 | 2.65 0.86 0.10 | 0.00 0.01 0.01 | 0.00 0.00 | -1.37 -1.37", "O8 | 2.01 -2.41 -2.06 | 0.03 0.20 -0.05 | 0.50 0.00 | -1.03 -1.35", "O9 | -0.68 -1.36 -2.12 | -0.03 0.01 0.00 | -0.03 0.03 | -1.33 -1.33", "O10 | 2.81 0.84 -2.62 | 0.02 0.03 0.00 | 0.00 0.00 | -1.37 -1.37", "O11 | -0.01 1.17 -2.65 | -0.01 0.02 -0.01 | 0.00 0.00 | -1.38 -1.38", "Zr1 | 3.89 -2.98 -1.25 | -0.12 -0.04 -0.11 | 0.00 0.00 | 2.75 2.74", "Hf1 | 1.44 -3.00 -3.98 | 0.06 0.01 0.09 | 0.00 0.00 | 2.77 2.77", "O12 | 2.72 -4.32 -2.53 | 0.01 -0.15 -0.07 | 0.37 0.00 | -1.14 -1.37", "O13 | 5.71 -1.34 0.47 | 0.04 0.04 0.04 | 0.00 0.00 | -1.39 -1.38", "Hf2 | 4.13 -5.34 -3.91 | -0.03 -0.01 0.01 | 0.02 0.00 | 2.79 2.79", "O14 | -0.10 -3.96 -5.15 | 0.00 -0.01 0.01 | 0.00 0.00 | -1.39 -1.39", "O15 | 5.16 -3.97 0.01 | -0.03 0.03 -0.03 | 0.00 0.00 | -1.38 -1.39"]}, "host_crystal": {"primitive_cell_Å": ["0.0000 5.0511 0.0000", "-0.0077 0.0000 5.0781", "5.2654 0.0000 -0.0080"], "supercell_matrix": [[-2, 1, -1], [1, -2, -1], [-1, -2, 1]], "nearest_image_Å": 12.5, "means_over_directions_in_r²SCAN": {"optical_permittivity": 4.88, "static_permittivity": 23.6, "mean_longitudinal_optical_phonon_meV": 83}, "masses_of_one_band_and_valley_in_HSE06": {"electron": {"density_of_states": 1.8, "harmonic_mean": 1.8}, "hole": {"density_of_states": 2.5, "harmonic_mean": 1.7}}}, "notes_on_the_results": {"notes_with_values_in_HSE06_unless_they_name_another_method": ["The search for starts, in HSE06 or r²SCAN, met a state well under its own lowest La_Zr–Mg_Hf(+2), at this charge or another, in which the host had rearranged further or another defect had formed. That state wasn't taken as a start.", "In the search for starts La_Zr–Mg_Hf(+2) had another spin within 0.1 eV, so its spin is undecided.", "In r²SCAN the search's lowest La_Zr–Mg_Hf(+2) had a net spin of 3 μB, but that method's values here are at HSE06's spin.", "La_Zr–Mg_Hf(+2) has opposed moments, and may be a broken-symmetry stand-in for its true spin state.", "The search for starts, in HSE06 or r²SCAN, met a state well under its own lowest La_Zr–Mg_Hf(+1), at this charge or another, in which the host had rearranged further or another defect had formed. That state wasn't taken as a start.", "In HSE06, DD-r²SCAN, HISS and r²SCAN the carrier couldn't be followed, since in HSE06 another atom's moment also reverses between the two states, so there are no curves.", "In r²SCAN the level lies outside the gap, so one of the two charges would give up its carrier to a band.", "With no defect, this host traps two holes in HSE06 as an O–O bond, and this level is little deeper than that, if at all. "]}, "run_times": ["HSE06 relaxation and search for lower electronic states in our DFT code, 3 runs (144 atoms): 39 to 56 s each on one H100.", "HSE06 in our DFT code: both charges' relaxations, the points of both curves, and the searches for lower electronic states (144 atoms): 339 s on one H100.", "HSE06 relaxation of the perfect supercell, and band edges in the primitive cell, in our DFT code (144 atoms): 24 s on one H200.", "HSE06 electron–phonon couplings with the band edges in our DFT code (144 atoms): 126 s on one H100.", "DD-r²SCAN in our DFT code: both charges' relaxations, the points of both curves, and the searches for lower electronic states (144 atoms): 481 s on one H100.", "DD-r²SCAN relaxation of the perfect supercell, and band edges in the primitive cell, in our DFT code (144 atoms): 24 s on one H200.", "HISS in our DFT code: both charges' relaxations, the points of both curves, and the searches for lower electronic states (144 atoms): 451 s on one H100.", "HISS relaxation of the perfect supercell, and band edges in the primitive cell, in our DFT code (144 atoms): 34 s on one H200.", "r²SCAN in our DFT code: both charges' relaxations, the points of both curves, and the searches for lower electronic states (144 atoms): 1,427 s on 32 vCPUs (Intel Xeon 6975P-C).", "r²SCAN relaxation of the perfect supercell, and band edges in the primitive cell, in our DFT code (144 atoms): 17 s on 32 vCPUs (AMD EPYC)."]}